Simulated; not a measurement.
{"formula": "BaAlNbO5", "space_group": "C2/c", "property": "point defect", "of": {"defect": "Al vacancy"}, "method": {"name": "HSE06 supercell at one k-point, with the atoms held where r²SCAN left them after a search in PBEsol, and corrected for its size", "program": "VASP 6.6.1, with our DFT code for the band gap and the permittivities, and pydefect 0.10.1 for the correction"}, "notes": ["Charges from +3 to −3 were calculated, in a supercell of 80 atoms whose images lie 10.6 Å apart. There, at one mean-value k-point, away from Γ, VASP relaxed 47 defect structures with PBEsol, and then, with r²SCAN, the best at each charge that the defect held. A relaxation stops, often at its first step in the second functional, once it is predicted to gain under 4 meV more in the first or 8 meV in the second, and that gain is counted. One that runs out of steps may have up to 50 meV left. The size correction (after Kumagai and Oba) uses a static permittivity of 13 to 146 by axis.", "At a charge of −1 or above, the vacancy's holes can bond the anions around it in many ways. So further starting structures brought those anions together, or moved one towards the empty site. The most promising new structures, if any, were also relaxed in r²SCAN, and count where it finds them clearly lower. A still lower one isn't ruled out.", "Only the nearest neighbours are listed, so longer bonds may be left out.", "In such a compound of Nb, HSE06's gap may be too wide as well as too narrow, and the levels' depths err with it.", "The remaining notes are on the crystal's structure and ground state.", "In a wide-gap oxide of Ti, V, Nb, Ta, Mo or W, the gap in r²SCAN is typically 0 to 15% below the measured edge of absorption, by our tests."], "caution": "Some of these results are doubtful; see the notes after them.", "values": {"host_band_gap_eV": 4.48, "stable_charges": null, "transition_levels": [{"charges": "+3/+2", "above_valence_band_eV": 1.4, "below_conduction_band_eV": 3.08}, {"charges": "+2/-3", "above_valence_band_eV": null, "below_conduction_band_eV": null}]}, "structure": {"cell": {"a": 7.042, "b": 9.358, "c": 7.524, "beta": 114.39}, "sites": [["Ba", "4e", 0, 0.3321, 0.25], ["Al", "4e", 0, 0.6898, 0.25], ["Nb", "4a", 0, 0, 0], ["O", "4e", 0, 0.0556, 0.25], ["O", "8f", 0.0856, 0.1989, 0.605], ["O", "8f", 0.204, 0.4281, 0.8987]], "relaxed_in": "r²SCAN", "starting_structure": "a guess, made by putting other elements into a known structure and scaling its cell"}, "ground_state": {"method": "r²SCAN", "program": "our DFT code", "energy_above_hull_meV_per_atom": 56, "magnetic_order": "none"}, "notes_on_the_results": {"notes": ["VASP then ran HSE06 on eight of the defect's structures and on the perfect cell, with the atoms held. Those are the states that were stable in r²SCAN or might become so, and the hybrid hasn't tested any other charge. The valence-band top is the perfect cell's highest level, moved by r²SCAN's step from its k-point to the true top, and the gap of 4.5 eV is HSE06's by our DFT code.", "The study in r²SCAN has these doubts. The closed shell at a charge of +1 came out unstable beside a stable open one, from whose structure it wasn't started. So a lower form or spin of it may have been missed, and its energy and levels aren't settled. With the Fermi level at the valence-band top, Nb on Al's site and a distant vacancy of Nb together cost 1.2 eV less, so there this vacancy may turn into such a pair. The hybrid ran only on its structures, so a level beside a charge of +1 isn't settled here either.", "As the Fermi level rises through the gap, the defect's charge seems to go from +3 to +2, then −3. (+3/+2) lies 1.40 eV above the valence-band top and 3.08 eV below the conduction-band bottom. (+2/−3) isn't settled, and came out 1.76 eV above the valence-band top and 2.72 eV below the conduction-band bottom. It takes more than one electron at once (negative U), and there the charge +1 lies 0.40 eV higher, 0 lies 0.06 eV higher, −1 lies 0.05 eV higher and −2 lies 0.48 eV higher.", "Counting from the valence-band top, the study from r²SCAN's energies, in the same gap, has (+3/+2) at 1.34 eV; (+2/−3) at 1.74 eV. Not all of that study's levels are settled.", "At a charge of −3, its 4 nearest O (at first 1.79 Å away) move by 0.3 to 0.6 Å outwards. At a charge of +2, with one unpaired electron and 82% of the atoms' spin on two O, one O atom nearby moves 2.2 Å, into the empty site, and then has 2 O at 1.34 to 1.37 Å. At a charge of +3, one O atom nearby moves 1.6 Å, into the empty site, and then has 2 O at 1.43 to 1.48 Å, while one other O atom moves 1.6 Å towards the site, and 4 atoms have between them formed 3 O–O bonds of 1.43 to 1.48 Å.", "At a charge of +3, HSE06 leaves a force of 1.4 eV/Å, net of any in the perfect cell, on an atom, so that state might gain up to some tenths of an eV by relaxing."], "on_the_method": {"known_error": "This sort of defect wasn't checked systematically, but donors' levels deeper than 0.1 eV were 0.3 eV from measured ones on average, and anion vacancies' 0.5 eV."}}, "run_times": {"this_property": ["Our DFT code, r²SCAN single point (16 atoms, 45 k-points): 12 s on 4 vCPUs (Intel Xeon).", "Our DFT code, HSE06 single point with band energies (16 atoms, 24 k-points, bands at 5 k-points): 64 s on 16 vCPUs (Intel Xeon).", "Our DFT code, r²SCAN single point with band energies (16 atoms, 84 k-points, bands at 4 k-points): 24 s on 4 vCPUs (Intel Xeon).", "Our DFT code, r²SCAN DFPT Γ-point phonons, permittivity and Born charges with their ground state (16 atoms, 45 k-points, further k-points of its own for the field's response): 67 s on 16 vCPUs (Intel Xeon).", "Our DFT code, r²SCAN DFPT Γ-point phonons with their ground state (16 atoms, 160 k-points): 63 s on 16 vCPUs (Intel Xeon).", "pydefect, finite-size charge corrections, 68 runs: 2 to 7 s each on 4 vCPUs, summing to 3.6 min.", "Its runs, timed or not, include those on the perfect crystal, and the semilocal search for the defect's structures."]}}